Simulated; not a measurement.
{"property": "adsorption energy", "adsorbate": "RuCp2", "adsorbate_name": "bis(cyclopentadienyl)ruthenium", "adsorbate_formula": "C10H10Ru", "surface": "a free monolayer of WS₂", "series": ["Adsorption of compounds of Ru on a free monolayer of WS₂, changing the ligands", "Adsorption of the compounds MCp2 on a free monolayer of WS₂, changing the central atom M", "Adsorption of RuCp2 on layered materials, changing the material"], "definition": "The energy of the slab with one adsorbate, less those of the relaxed clean slab and the free adsorbate, so that a negative one means binding. It has no zero-point, thermal or spin–orbit term.", "method": "Plane-wave PAW DFT, with a dipole correction and Gaussian smearing of 0.01 eV, extrapolated to none. r²SCAN+rVV10 relaxed the slabs at a cutoff of 570 eV with a shifted 2×2 mesh. rev-vdW-DF2, RPBE-D3, HSE06-D3 and ωB97M-V are self-consistent single points on those structures, at 510 eV (570 for ωB97M-V). D3 is the dftd3 library's, with zero damping for RPBE and Becke–Johnson damping for HSE06. The free adsorbate is in a box, at Γ, relaxed from a conformer that the learned potential OrbMol chose. The DFT code's cutoffs are the middle of a smooth edge, and its single points have its search for lower electronic states. The slab's runs have no spin, and that with the adsorbate was tested for a magnetic state.", "slab": "The sheet has the bulk crystal's lattice, and one atom is held so that it can't drift. Its cell has 32 S and 16 W, and one adsorbate on one side, which is 0.72 per nm².", "search": "The learned potential PET-MAD with D3 and another learned potential proposed poses from 240 starts and 48 further moves. DFT took a few steps in 14 trials, and went on to relax 4. The search was for the whole molecule, and didn't look for its reactions, whose products may lie much lower. A further search with PET-MAD, from 80 more starts, let the molecule's ligands slip on its metal, and DFT's trials include its best whole poses. Starts were put in contact, so a barrier may lie between the gas and a structure here.", "known_errors": "Against 9 measured energies of hydrocarbons, N₂ and CO on graphite or graphene, r²SCAN+rVV10 passed our check. It missed them by 0.01 eV on average (3% of their mean), and changes between like cases by 0.02 eV (7%). The other methods' errors in the energies were 6% in rev-vdW-DF2 and 6% in RPBE-D3. None of those adsorbates had Ru, so this case counts as unchecked. In 76 adsorptions of molecules on silicon and, less often, its oxide and nitride, mostly weak ones, the mean differences from our values corrected to CCSD(T) were 8% (0.05 eV) for r²SCAN+rVV10, 10% for rev-vdW-DF2, 12% for ωB97M-V, 15% for RPBE-D3 and 17% for HSE06-D3. In 70 random cases, two searches that were at least as thorough as this one differed by over 0.05 eV in five (by up to 1.2 eV, or about 50%), and in a sixth only one of them found a minimum with the molecule whole. So a lower structure is missed in a few per cent or more. In 25 cases, 1.3 to 2 times the area moved the energy by 0.02 eV on average (1%), and 0.19 at most. In 27 cases on nine crystalline faces, a slab half as thick again moved it by 0.01 eV on average (1%) and 0.08 at most, but on rutile TiO₂(110) the thickness moved it by up to 0.3 eV (12%).", "adsorption_energy_eV": {"r²SCAN+rVV10": -0.47, "rev-vdW-DF2": -0.43, "RPBE-D3": -0.48, "HSE06-D3": -0.66, "ωB97M-V": -0.57}, "agreement": "The 5 functionals agree on the sign. They span 0.23 eV, or 49% of r²SCAN+rVV10's value.", "in_r²SCAN+rVV10": {"geometry": {"about": "A bond here is a distance within 0.4 Å of the sum of two covalent radii, or 0.3 Å with H.", "binding": "No atom of it is within bonding distance of the surface, and it has no ordinary hydrogen bond.", "pair_that_comes_nearest_to_a_bond_ang": {"adsorbate C to surface S": 3.41}, "height_of_its_lowest_C_over_the_outermost_S_ang": 3.04, "largest_move_in_the_slab_but_for_H_ang": {"W": 0.01}, "shortest_distance_to_its_periodic_images_ang": 8.32}, "parts_of_the_energy_eV": {"straining_the_slab": 0.0, "straining_the_adsorbate": 0.0, "joining_the_two_in_those_shapes": -0.47}, "rVV10's_term_within_the_whole_eV": -0.36, "bader_charges_e": {"net_on_the_adsorbate's_atoms": 0.03}, "dipole_of_the_free_adsorbate_debye": 0.0, "shift_of_the_vacuum_level_on_adsorption_eV": -0.18, "structure": {"about": "In Å, from the slab's nearest atom, with z along the outward normal.", "cell_ang": [[12.682, 0.0, 0.0], [-6.341, 10.983, 0.0], [0.0, 0.0, 24.0]], "adsorbate": ["Ru 1.06 2.53 4.97", "C 2.45 2.51 3.28", "C 1.70 3.73 3.26", "C 0.31 3.40 3.11", "C 0.21 1.97 3.04", "C 1.53 1.43 3.15", "H 3.52 2.43 3.38", "H 2.10 4.73 3.33", "H -0.51 4.10 3.05", "H -0.70 1.41 2.93", "H 1.78 0.38 3.12", "C 1.33 3.58 6.86", "C 2.08 2.36 6.88", "C 1.17 1.27 6.74", "C -0.15 1.82 6.63", "C -0.05 3.24 6.70", "H 1.73 4.57 6.95", "H 3.15 2.28 6.99", "H 1.43 0.23 6.72", "H -1.06 1.25 6.51", "H -0.87 3.94 6.65"], "nearest_atoms_of_the_slab": ["S 0.00 0.00 0.00", "S -1.59 2.75 0.00", "S 0.00 5.49 0.00", "S 1.58 2.75 -0.01", "S 3.17 0.00 0.00", "S 3.17 5.49 0.00", "S 4.75 2.75 0.00", "S -3.17 0.00 0.00", "S -3.17 5.49 0.00", "S 1.58 -2.74 0.00"]}}, "orbital_levels_from_the_vacuum_eV": {"about": "A thin slab's edges differ from a thick crystal's, and may be those of either face. An empty level within 1.2 eV of the vacuum is left out.", "r²SCAN+rVV10": {"clean_slab_over_the_whole_zone": {"highest_filled": -5.95, "lowest_empty": -3.98}, "free_adsorbate": {"highest_filled": -4.82}, "clean_slab_on_the_mesh": {"highest_filled": -6.01, "lowest_empty": -3.9}, "with_the_adsorbate_on_the_mesh": {"highest_filled": -4.95, "lowest_empty": -3.72, "shares_of_those_on_the_adsorbate": [1.0, 0.0]}}, "HSE06": {"clean_slab_over_the_whole_zone": {"highest_filled": -6.12, "lowest_empty": -3.79}, "free_adsorbate": {"highest_filled": -5.63}, "clean_slab_on_the_mesh": {"highest_filled": -6.19, "lowest_empty": -3.69}, "with_the_adsorbate_on_the_mesh": {"highest_filled": -5.74, "lowest_empty": -3.56, "shares_of_those_on_the_adsorbate": [0.99, 0.0]}}}, "runs_below": "They are those on the slab with its adsorbate, and any that ran out of memory. The references' had like inputs, and are left out with their warnings. The first steps were stopped after six on purpose, which the DFT code can call a failure.", "run_times": ["relaxations with a learned potential, and not DFT (69 atoms): 22 s on one shared H100.", "search for poses with the learned potential PET-MAD-S 1.6.0 and D3, 2 runs (69 atoms): 820 to 1,267 s each on 16 vCPUs (AMD EPYC, Intel Xeon).", "r²SCAN+rVV10 first steps from several poses in the DFT code, 4 runs (69 atoms): 390 to 896 s each on 8 vCPUs (AMD EPYC).", "r²SCAN+rVV10 relaxation, 3 runs (69 atoms): 55 to 906 s each on 8 vCPUs (AMD EPYC, Intel Xeon).", "r²SCAN+rVV10 single point, 2 runs (69 atoms): 421 to 649 s each on 8 vCPUs (AMD EPYC).", "rev-vdW-DF2 and RPBE single points (69 atoms): 61 s on 8 vCPUs (AMD EPYC).", "HSE06 single point (69 atoms): 24 s on one H200.", "ωB97M-V single point (69 atoms): 40 s on one H200."]}